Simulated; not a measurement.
{"formula": "C11H16BrN", "space_group": "P2_1", "property": "Bader charges", "method": {"name": "r²SCAN+rVV10, with Bader's analysis of the density", "program": "our DFT code", "known_error": "In our tests on over 100 crystals, our DFT code's and VASP's mean charges of an element differed by 0.01 e in the median, and by about 0.3 e at most, in perchlorates, where our DFT code's match a calculation with all the electrons."}, "notes": ["Sites are numbered by element in the order of the structure's list, and are given only where an element's atoms differ by 0.05 e or more.", "A Bader charge is not an oxidation state: in a salt it's usually smaller, and in an alloy it also counts how the atoms share the space.", "Our own script averages the atoms' charges, and gives any maximum of the density on a bond between two like atoms of a non-metal or metalloid to those atoms.", "The remaining notes are on the crystal's structure and ground state.", "In a crystal of molecules, the gap in r²SCAN+rVV10 was typically 35 to 45% narrower than by G₀W₀ in our tests."], "values": {"mean_charges_e": {"C": 0.04, "H": 0.09, "N": -1.04, "Br": -0.75}, "charges_of_unlike_sites_e": {"C1": -0.03, "C2": 0.0, "C3": 0.26, "C4": -0.04, "C5": 0.26, "C6": -0.04, "C7": 0.23, "C8": -0.05, "C9": -0.06, "C10": -0.04, "C11": -0.05, "H1": 0.05, "H2": 0.09, "H3": 0.06, "H4": 0.07, "H5": 0.05, "H6": 0.06, "H7": 0.46, "H8": 0.05, "H9": 0.08, "H10": 0.08, "H11": 0.05, "H12": 0.06, "H13": 0.03, "H14": 0.04, "H15": 0.07, "H16": 0.06}, "mean_basin_volumes_Å3": {"C": 10.2, "H": 6.4, "N": 9.0, "Br": 42.8}}, "structure": {"cell": {"a": 5.987, "b": 10.951, "c": 8.397, "beta": 100.79}, "sites": [["C", "2a", 0.0213, 0.0053, 0.2164], ["C", "2a", 0.017, 0.4489, 0.2686], ["C", "2a", 0.1001, 0.9108, 0.3437], ["C", "2a", 0.0973, 0.1794, 0.0578], ["C", "2a", 0.1503, 0.8732, 0.6537], ["C", "2a", 0.1304, 0.6828, 0.0172], ["C", "2a", 0.1127, 0.5, 0.4378], ["C", "2a", 0.1729, 0.0913, 0.1747], ["C", "2a", 0.2068, 0.5089, 0.8602], ["C", "2a", 0.2822, 0.5976, 0.9763], ["C", "2a", 0.3958, 0.8627, 0.7334], ["H", "2a", 0.0707, 0.0187, 0.8122], ["H", "2a", 0.0149, 0.3324, 0.6697], ["H", "2a", 0.0746, 0.7858, 0.6099], ["H", "2a", 0.1447, 0.5975, 0.4519], ["H", "2a", 0.1336, 0.3984, 0.2089], ["H", "2a", 0.1913, 0.75, 0.1098], ["H", "2a", 0.2175, 0.0341, 0.5325], ["H", "2a", 0.2162, 0.2445, 0.0231], ["H", "2a", 0.2728, 0.879, 0.3419], ["H", "2a", 0.2531, 0.4462, 0.504], ["H", "2a", 0.3501, 0.0892, 0.2345], ["H", "2a", 0.3234, 0.4408, 0.8288], ["H", "2a", 0.4062, 0.812, 0.8464], ["H", "2a", 0.4696, 0.9531, 0.7611], ["H", "2a", 0.4585, 0.6005, 0.0373], ["H", "2a", 0.4934, 0.8134, 0.6561], ["N", "2a", 0.1043, 0.9603, 0.5088], ["Br", "2a", 0.3887, 0.2052, 0.623]], "relaxed_in": "r²SCAN+rVV10", "starting_structure": "a measured one from the Crystallography Open Database"}, "ground_state": {"method": "r²SCAN+rVV10", "program": "our DFT code", "energy_above_hull_meV_per_atom": 148, "magnetic_order": "none"}, "notes_on_the_results": {"notes": ["The remaining notes are on the crystal's structure and ground state.", "Its volume ends 7% smaller and its cell's c ends 7% shorter than in the measured structure from which it began. The calculation leaves out thermal and zero-point expansion."]}, "run_times": {"this_property": ["Our DFT code, r²SCAN+rVV10 single point with Bader charges (58 atoms, 84 k-points): 37 s on 16 vCPUs (AMD EPYC)."]}}